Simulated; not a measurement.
{"formula": "GeTeBr", "space_group": "C2/m", "property": "Bader charges", "method": {"name": "r²SCAN+rVV10, with Bader's analysis of the density", "program": "our DFT code", "known_error": "In our tests on over 100 crystals, our DFT code's and VASP's mean charges of an element differed by 0.01 e in the median, and by about 0.3 e at most, in perchlorates, where our DFT code's match a calculation with all the electrons."}, "notes": ["A Bader charge is not an oxidation state: in a salt it's usually smaller, and in an alloy it also counts how the atoms share the space.", "Our own script averages the atoms' charges, and gives any maximum of the density on a bond between two like atoms of a non-metal or metalloid to those atoms.", "The values leave out spin–orbit coupling."], "caution": "The crystal's structure or ground state is in some doubt; see the notes after the results.", "structure": {"cell": {"a": 13.073, "b": 4.028, "c": 7.874, "beta": 114.5}, "sites": [["Ge", "4i", 0.1628, 0, 0.4221], ["Te", "4i", 0.4995, 0, 0.324], ["Br", "4i", 0.1691, 0, 0.1221]], "relaxed_in": "r²SCAN+rVV10", "starting_structure": "a calculated one from the Alexandria database"}, "values": {"mean_charges_e": {"Ge": 0.56, "Te": -0.05, "Br": -0.51}, "mean_basin_volumes_Å3": {"Ge": 20.7, "Te": 36.3, "Br": 37.3}}, "ground_state": {"method": "r²SCAN+rVV10", "program": "our DFT code", "energy_above_hull_meV_per_atom": 37, "magnetic_order": "none"}, "notes_on_the_results": {"notes": ["The remaining notes are on the crystal's structure and ground state.", "The crystal's relaxation began in space group P-1 with 6 atoms in the primitive cell, and ended within 0.03 Å of the higher symmetry of space group C2/m.", "At its size, the gap in r²SCAN+rVV10 is typically 20 to 40% too narrow, by our tests, and can be under half the real one."]}, "run_times": {"this_property": ["Our DFT code, r²SCAN+rVV10 single point with Bader charges (6 atoms, 240 k-points): 15 s on 16 vCPUs (Intel Xeon)."]}}